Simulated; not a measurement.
{"formula": "Li3Al2", "space_group": "R-3m", "property": "relaxed structure and ground state", "method": {"name": "r²SCAN+D4", "program": "dft", "in_general": "The crystal is relaxed with density functional theory in a plane-wave PAW code, using r²SCAN+D4, with spin. That is r²SCAN, a meta-GGA functional, with the D4 correction for dispersion forces. DFT starts from a learned potential's guess (PET-MAD or PET-OMat) where that lies near the starting structure, and from the starting structure too where the guess goes far. A few collinear magnetic orders are tried wherever a moment survives, and the relaxation keeps the starting symmetry unless such an order lowers it. All this is at 0 K, for perfectly ordered crystals, without zero-point energy, spin–orbit coupling or a Hubbard U. D4 adds an attraction between pairs of atoms, whose strength goes by their elements, their numbers of neighbours and their estimated charges, and a term for triples. For many elements the pairs' strength can change abruptly with the number of neighbours, which put steps of up to 40 meV per atom in the energies of their measured crystals as we scaled the cells. Such steps turned up with Be, Na, Mg, K, Ca, Cr, Mn, Fe, Co, Ni, Rb, Sr, Tc, Ru, Pd, In, Sn, Cs, Ba, Eu, Re, Os, Tl and Pb, though seldom with some of them. Smaller ones, of up to about 7 meV per atom, also turned up with some of the other elements, most often Mo and W."}, "values": {"volume_Å3_per_atom": 16.02, "density_g_per_cm3": 1.55, "formation_energy_eV_per_atom": -0.181, "band_gap_eV": 0.0, "magnetic_order": "none"}, "structure": {"cell": {"a": 4.438, "c": 14.09}, "sites": [["Li", "3a", 0, 0, 0], ["Li", "6c", 0, 0, 0.4032], ["Al", "6c", 0, 0, 0.1963]], "relaxed_in": "r²SCAN+D4", "starting_structure": "a calculated one from the Materials Project", "before_relaxation": {"space_group": "R-3m", "cell": {"a": 4.434, "c": 14.119}, "sites": [["Li", "3a", 0, 0, 0], ["Li", "6c", 0, 0, 0.4022], ["Al", "6c", 0, 0, 0.1964]]}}, "notes_on_the_results": {"notes": ["Relaxed Li₃Al₂: space group R-3m, 5 atoms in the primitive cell, 16.02 Å³ per atom, 1.55 g/cm³", "Neighbours: Li1 has 6 Li at 2.74 Å and 8 Al (2 at 2.77 and 6 at 3.21 Å). Li2 has 7 Li (1 at 2.73, 3 at 2.74 and 3 at 3.23 Å) and 7 Al (3 at 2.73, 1 at 2.91 and 3 at 3.12 Å). Al has 3 Al at 2.69 Å and 11 Li at 2.73 to 3.21 Å.", "Formation energy: −0.181 eV per atom, from bcc Li (space group Im-3m) and fcc Al (space group Fm-3m).", "Magnetism: no moments survive from a start with parallel spins.", "Band gap (r²SCAN+D4): none, so it is a metal. The density of states at the Fermi level, averaged over about 0.1 eV, is 0.19 per eV per atom."]}, "run_times": {"this_calculation": ["r²SCAN+D4 single point, 4 runs (5 atoms): from 4 s (448 k-points, light settings) to 6 s (11×11×11 k-mesh) on 4 vCPUs, summing to 21 s.", "r²SCAN+D4 relaxation (5 atoms, 675 k-points, 5 steps): 8 s on 4 vCPUs (AMD EPYC).", "r²SCAN+D4 relaxation (5 atoms, 11×11×11 k-mesh, 4 steps): 4 s on 16 vCPUs (AMD EPYC).", "r²SCAN+D4 single point with band energies (5 atoms, 675 k-points, bands at 292 k-points): 7 s on 4 vCPUs (Intel Xeon).", "Together these used 3.5 vCPU-minutes."]}}